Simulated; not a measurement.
{"material": "Pm-3n W(110) on Fm-3m NdSe(100)", "family": "joints between two conductors", "design": {"substrate": "NdSe", "film": "W Pm-3n", "fit": 1}, "method": "One abrupt interface between two stoichiometric slabs in vacuum, at 0 K, with the film strained to the substrate. Indices are on the axes of each space group's standard setting. Each crystal was relaxed beforehand in r²SCAN+rVV10 in VASP. The learned potential PET-MAD ranked its faces and endings, and with D3 chose the arrangement, and but for magnetic metals and some other magnets set the film's thinning and inner displacements and each slab's far face, which DFT holds as they are. r²SCAN+rVV10 in our DFT code (PAW, 480 eV, dipole correction) relaxed up to 6 Å on each side of the interface, and the same atoms of each slab alone, for up to three pairs of endings. The values are those of the pair with the highest work of separation less the cost of its two cuts, which is the potential's less what the bare slabs gain in DFT.", "check_against_measurements": {"summary": "The works were compared with published values for 30 pairs. The 6 pairs of solid elements, whose values rest on estimated surface energies, were 0.27 J/m² off (root mean square), but the 24 of a metal on a carbide, nitride or boride, mostly measured as liquid drops and then raised by 28% (the median by which the solid metals' calculated surface energies exceed their liquids' measured surface tensions), were 1.3 J/m² too high on average, and their differences hardly beat predicting none (1.15 against 1.26 J/m²). The work functions of 41 faces, nearly all of elements, were 0.31 eV off, and 0.11 eV too low on average. Works between other compounds, and the distance, are unchecked. About a fifth of the library was added after this comparison: most of its magnets, ordered alloys and semimetals, every crystal of over 24 atoms, and those with Pr, Nd or a noble gas.", "properties": {"work of separation": {"bar": "missed, with an error in a change of 1.18 J/m², against a bar of 0.45 and 1.44 for predicting no change", "least_change_taken_as_resolved": "1.45 J/m²"}, "contact potential": {"bar": "missed, with an error in a change of 0.41 eV, against a bar of 0.30 and 0.82 for predicting no change", "least_change_taken_as_resolved": "0.45 eV"}}}, "warnings": ["The 4f electrons of Nd are held in the core, as for a trivalent atom, by pslibrary's PAW files with an added f projector that was set by agreement with VASP.", "Nothing tests how far the two crystals would react in time, or whether this interface could be grown. Other faces, endings or oxygen contents can give very different values."], "substrate": {"formula": "NdSe", "space_group": "Fm-3m", "lattice_lengths_A": [5.956, 5.956, 5.956], "face": "(100)", "cells_in_the_ending": 1, "outer_planes_before_relaxing": "NdSe, NdSe at 3.0 Å", "on_the_relaxed_bare_face": "each element's outermost atom lies at a depth of 0.0 Å for Se and 0.4 Å for Nd", "bare_work_function_eV": 2.59}, "film": {"formula": "W", "space_group": "Pm-3n", "lattice_lengths_A": [5.037, 5.037, 5.037], "face": "(110)", "cells_in_the_ending": 1, "outer_planes_before_relaxing": "W₂, W₂ at 0.9 Å, W₂ at 1.8 Å, W₂ at 2.7 Å", "note": "The lattice lengths are the unstrained crystal's, and the bare levels the strained film's.", "bare_work_function_eV": 4.75}, "fit": "3 cells of W(110) on 6 of NdSe(100), with [1-11] along [011], in 106.4 Å² and 144 atoms; the film is strained by +2.4% and −3.5% in the plane and +0.9% along its normal", "values": {"work_of_separation_J_per_m2": 2.31, "shortest_distance_across_A": 2.63, "contact_potential_eV": 2.16}, "standard_errors": {}, "definitions": {"work_of_separation_J_per_m2": "The energy to part the interface into two relaxed slabs, with the film still strained.", "shortest_distance_across_A": "The shortest distance between an atom of the substrate and one of the film.", "contact_potential_eV": "The film's work function less the substrate's, on the bare faces that join."}, "search": ["the learned potential PET-MAD, with D3's dispersion, relaxed 32 placings of 2 pairs of endings, and has a work of separation of 2.23 J/m² for this one", "NdSe ends, before relaxing and in one cell of its face, in NdSe, NdSe at 3.0 Å", "W ends, before relaxing and in one cell of its face, in W₂, W₂ at 0.9 Å, W₂ at 1.8 Å, W₂ at 2.7 Å", "the potential has no spin, and was given La in place of Nd"], "other_endings": ["in the same DFT with W ending in W, W₂ at 0.9 Å, W₂ at 1.8 Å, W₂ at 2.7 Å (the cut goes through a plane of W₂, and leaves it partly filled, with W), which ranks 0.27 J/m² behind: contact potential +1.55 eV and work of separation 2.22 J/m², with a bare work function of 4.14 eV for W and W–Se nearest across (its joined cell's furthest atom, of Nd, moved 1.18 Å)"], "bonding": "shortest distance across 2.63 Å (W–Se, the film's atom first); contacts within 1.17 times their covalent radii and 0.7 Å of both atoms' shortest: W–Se 5.6 per nm² at 2.63–2.89 Å, W–Nd 18.8 per nm² at 2.97–3.63 Å", "structure": {"cell_A": [[8.423, 0.0, 0.0], [0.0, 12.635, 0.0], [0.0, 0.0, 38.4]], "symbols": "Nd Se Nd Se Nd Se Nd Se Nd Se Nd Se Nd Se Nd Se Nd Se Nd Se Nd Se Nd Se Nd Se Nd Se Nd Se Nd Se Nd Se Nd Se Nd Se Nd Se Nd Se Nd Se Nd Se Nd Se W W W W W W W W W W W W W W W W W W W W W W W W W W W W W W W W W W W W W W W W W W W W W W W W W W W W W W W W W W W W W W W W W W W W W W W W W W W W W W W W W W W W W W W W W W W W W W W W", "substrate_atoms": 48, "positions_from_the_learned_potential_A": [[2.1, 2.11, 7.0], [8.42, 0.01, 6.68], [8.42, 0.0, 9.87], [2.11, 2.11, 9.91], [2.13, 2.11, 12.9], [8.42, 0.0, 12.92], [0.15, 0.03, 16.0], [2.21, 2.17, 15.89], [2.1, 6.32, 7.0], [8.42, 4.22, 6.68], [8.42, 4.21, 9.87], [2.11, 6.32, 9.91], [2.09, 6.32, 12.9], [8.41, 4.2, 12.98], [8.39, 4.19, 16.16], [2.01, 6.26, 15.89], [2.1, 10.54, 7.0], [8.42, 8.43, 6.68], [8.42, 8.43, 9.87], [2.11, 10.53, 9.91], [2.11, 10.53, 12.88], [8.41, 8.43, 13.02], [0.1, 8.4, 16.9], [2.1, 10.52, 15.82], [6.32, 2.11, 7.0], [4.21, 0.01, 6.68], [4.21, 0.0, 9.87], [6.32, 2.11, 9.91], [6.31, 2.09, 12.95], [4.22, 12.63, 13.02], [4.09, 0.01, 16.93], [6.34, 2.01, 16.06], [6.32, 6.32, 7.0], [4.21, 4.22, 6.68], [4.21, 4.21, 9.87], [6.32, 6.32, 9.91], [6.33, 6.33, 12.95], [4.23, 4.22, 12.99], [4.27, 4.23, 16.17], [6.3, 6.41, 16.06], [6.32, 10.54, 7.0], [4.21, 8.43, 6.68], [4.21, 8.43, 9.87], [6.32, 10.53, 9.91], [6.32, 10.53, 12.98], [4.22, 8.42, 12.92], [4.08, 8.4, 16.0], [6.32, 10.54, 16.21], [6.34, 4.23, 31.68], [7.73, 6.34, 31.72], [0.74, 3.63, 31.02], [0.69, 0.6, 31.02], [7.06, 2.09, 30.21], [5.6, 6.36, 30.2], [7.77, 4.73, 29.22], [4.89, 3.72, 29.22], [0.71, 2.12, 28.35], [2.12, 4.22, 28.34], [6.32, 5.79, 27.45], [6.34, 2.65, 27.45], [4.22, 4.22, 26.56], [0.01, 4.22, 26.55], [2.12, 2.66, 25.66], [7.73, 1.58, 25.66], [6.33, 4.22, 24.77], [7.73, 6.33, 24.74], [0.71, 3.68, 23.85], [0.72, 0.55, 23.85], [7.03, 2.13, 22.98], [5.63, 6.33, 22.98], [7.76, 4.76, 22.08], [4.9, 3.69, 22.08], [0.7, 2.13, 21.18], [2.12, 4.22, 21.13], [6.3, 5.78, 20.32], [6.37, 2.68, 20.32], [4.26, 4.14, 19.31], [8.4, 4.31, 19.31], [1.87, 2.72, 18.5], [7.73, 1.56, 18.57], [0.72, 8.44, 31.68], [2.12, 10.55, 31.72], [3.55, 7.84, 31.02], [3.49, 4.81, 31.02], [1.45, 6.3, 30.21], [8.41, 10.57, 30.2], [2.16, 8.94, 29.22], [7.7, 7.93, 29.22], [3.52, 6.33, 28.35], [4.92, 8.43, 28.34], [0.7, 10.0, 27.45], [0.72, 6.86, 27.45], [7.03, 8.44, 26.56], [2.82, 8.44, 26.55], [4.93, 6.87, 25.66], [2.12, 5.79, 25.66], [0.71, 8.43, 24.77], [2.11, 10.54, 24.74], [3.52, 7.9, 23.85], [3.52, 4.76, 23.85], [1.43, 6.33, 22.96], [0.02, 10.54, 22.96], [2.13, 8.98, 22.05], [7.77, 7.88, 22.1], [3.52, 6.32, 21.18], [4.92, 8.42, 21.2], [0.7, 10.0, 20.22], [0.81, 6.87, 20.22], [7.08, 8.35, 19.49], [2.91, 8.48, 19.3], [4.92, 6.88, 18.58], [2.36, 5.71, 18.5], [3.53, 0.02, 31.68], [4.93, 2.13, 31.72], [6.36, 12.05, 31.02], [6.3, 9.02, 31.02], [4.25, 10.51, 30.21], [2.79, 2.15, 30.2], [4.97, 0.52, 29.22], [2.08, 12.14, 29.22], [6.33, 10.54, 28.35], [7.73, 0.01, 28.34], [3.51, 1.58, 27.45], [3.53, 11.08, 27.45], [1.42, 0.01, 26.56], [5.62, 0.01, 26.55], [7.73, 11.08, 25.66], [4.93, 10.0, 25.66], [3.52, 0.01, 24.77], [4.92, 2.12, 24.74], [6.33, 12.11, 23.85], [6.33, 8.97, 23.85], [4.21, 10.55, 22.96], [2.8, 2.13, 22.95], [4.89, 0.57, 22.1], [2.11, 12.11, 22.05], [6.33, 10.54, 21.24], [7.74, 0.02, 21.2], [3.43, 1.59, 20.22], [3.54, 11.09, 20.22], [1.33, 12.61, 19.3], [5.58, 0.1, 19.49], [7.48, 11.23, 18.65], [5.18, 9.85, 18.64]], "relaxed_positions_A": [[2.1, 2.11, 7.0], [8.42, 0.01, 6.68], [8.42, 0.0, 9.87], [2.11, 2.11, 9.91], [2.11, 2.12, 12.84], [8.42, 0.0, 12.83], [0.18, 0.07, 15.83], [2.23, 2.18, 15.73], [2.1, 6.32, 7.0], [8.42, 4.22, 6.68], [8.42, 4.21, 9.87], [2.11, 6.32, 9.91], [2.1, 6.3, 12.84], [8.41, 4.21, 12.91], [8.39, 4.17, 16.02], [1.99, 6.26, 15.73], [2.1, 10.54, 7.0], [8.42, 8.43, 6.68], [8.42, 8.43, 9.87], [2.11, 10.53, 9.91], [2.11, 10.53, 12.84], [8.42, 8.43, 12.94], [0.21, 8.41, 16.84], [2.11, 10.53, 15.72], [6.32, 2.11, 7.0], [4.21, 0.01, 6.68], [4.21, 0.0, 9.87], [6.32, 2.11, 9.91], [6.31, 2.09, 12.91], [4.22, 12.63, 12.94], [4.01, 0.02, 16.84], [6.32, 2.03, 15.94], [6.32, 6.32, 7.0], [4.21, 4.22, 6.68], [4.21, 4.21, 9.87], [6.32, 6.32, 9.91], [6.33, 6.34, 12.91], [4.23, 4.22, 12.91], [4.26, 4.27, 16.02], [6.33, 6.41, 15.94], [6.32, 10.54, 7.0], [4.21, 8.43, 6.68], [4.21, 8.43, 9.87], [6.32, 10.53, 9.91], [6.32, 10.53, 12.91], [4.22, 8.43, 12.83], [4.04, 8.37, 15.83], [6.32, 10.54, 15.99], [6.34, 4.23, 31.53], [7.73, 6.34, 31.56], [0.74, 3.63, 30.86], [0.68, 0.6, 30.86], [7.06, 2.09, 30.05], [5.59, 6.36, 30.05], [7.77, 4.73, 29.07], [4.88, 3.72, 29.07], [0.71, 2.11, 28.2], [2.11, 4.22, 28.18], [6.32, 5.79, 27.3], [6.33, 2.65, 27.3], [4.22, 4.22, 26.4], [0.01, 4.22, 26.4], [2.12, 2.66, 25.51], [7.73, 1.57, 25.51], [6.33, 4.22, 24.62], [7.73, 6.33, 24.59], [0.71, 3.68, 23.7], [0.71, 0.55, 23.7], [7.02, 2.12, 22.81], [5.63, 6.32, 22.81], [7.74, 4.76, 21.92], [4.91, 3.68, 21.92], [0.72, 2.12, 21.02], [2.11, 4.22, 20.98], [6.31, 5.77, 20.13], [6.34, 2.67, 20.13], [4.21, 4.17, 19.18], [8.44, 4.27, 19.18], [1.93, 2.73, 18.28], [7.75, 1.56, 18.4], [0.72, 8.44, 31.53], [2.12, 10.55, 31.56], [3.55, 7.84, 30.86], [3.49, 4.81, 30.86], [1.44, 6.3, 30.05], [8.4, 10.57, 30.05], [2.15, 8.94, 29.07], [7.69, 7.93, 29.07], [3.52, 6.33, 28.2], [4.92, 8.43, 28.18], [0.7, 10.0, 27.3], [0.72, 6.86, 27.3], [7.03, 8.43, 26.4], [2.81, 8.43, 26.4], [4.92, 6.87, 25.51], [2.11, 5.79, 25.51], [0.71, 8.43, 24.62], [2.11, 10.54, 24.59], [3.52, 7.89, 23.7], [3.52, 4.76, 23.7], [1.42, 6.33, 22.8], [0.03, 10.53, 22.8], [2.12, 8.96, 21.86], [7.76, 7.89, 21.91], [3.51, 6.32, 21.02], [4.92, 8.42, 21.03], [0.69, 10.01, 20.07], [0.77, 6.86, 20.04], [7.01, 8.39, 19.33], [2.89, 8.44, 19.12], [4.9, 6.88, 18.4], [2.29, 5.71, 18.28], [3.53, 0.02, 31.53], [4.92, 2.12, 31.56], [6.35, 12.05, 30.86], [6.3, 9.02, 30.86], [4.25, 10.51, 30.05], [2.79, 2.14, 30.05], [4.96, 0.51, 29.07], [2.08, 12.14, 29.07], [6.32, 10.54, 28.2], [7.73, 0.01, 28.18], [3.51, 1.58, 27.3], [3.53, 11.07, 27.3], [1.41, 0.01, 26.4], [5.62, 0.01, 26.4], [7.73, 11.08, 25.51], [4.92, 10.0, 25.51], [3.52, 0.01, 24.62], [4.92, 2.11, 24.59], [6.32, 12.1, 23.7], [6.33, 8.97, 23.7], [4.2, 10.55, 22.8], [2.81, 2.11, 22.8], [4.89, 0.55, 21.91], [2.11, 12.12, 21.86], [6.32, 10.54, 21.08], [7.73, 0.02, 21.03], [3.45, 1.58, 20.04], [3.54, 11.07, 20.07], [1.34, 12.63, 19.12], [5.63, 0.05, 19.32], [7.5, 11.22, 18.43], [5.15, 9.85, 18.43]], "largest_force_eV_per_A": 0.059}, "run_times": ["structure search with the learned potential PET-MAD and D3 (144 atoms): 224 s on 16 vCPUs (AMD EPYC).", "r²SCAN+rVV10 relaxation of a slab in our DFT code, 5 runs (48 to 144 atoms): 47 to 756 s each on 16 vCPUs (AMD EPYC, Intel Xeon).", "r²SCAN+rVV10 single point of a slab in our DFT code, 2 runs (144 atoms): 256 to 751 s each on 60 vCPUs (AMD EPYC, Intel Xeon).", "r²SCAN+rVV10 single point of a slab in our DFT code, 3 runs (48 to 96 atoms): 35 to 192 s each on 16 vCPUs (AMD EPYC)."]}